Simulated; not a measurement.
{"formula": "CuAlO2", "space_group": "R-3m", "property": "Raman spectrum", "method": {"name": "harmonic modes at Γ, from force constants, Born charges and Raman tensors by perturbation theory in r²SCAN, with Placzek's formula for a powder's areas at 532 nm and 300 K, off resonance", "program": "The DFT code, with our own scripts for the modes, their symmetries and their areas", "known_error": "In our tests on 40 insulators, half of 110 measured Raman lines were met within 1.4%, and nine in ten within 7%; the line of largest area was the one that is measured strongest in 8 of 10 crystals (whose spectra we took from memory), and no efficiency was set against a measured one."}, "notes": ["Strongest means of largest area. Widths aren't calculated, and a narrow line may stand taller.", "The remaining notes are on the crystal's structure and ground state.", "r²SCAN puts Cu's and Ag's filled d levels too high, so such a compound's gap is typically 0.8 to 1.5 eV too narrow, and can close."], "caution": "Some of these results are doubtful; see the notes after them.", "values": {"lines_allowed_by_symmetry": 2, "strongest_line_cm-1": 773, "strongest_line_percent_of_area": 82, "strongest_line_efficiency_1e-9_per_cm_per_sr": 130, "total_efficiency_1e-9_per_cm_per_sr": 160, "lines": [{"frequency_cm-1": 427, "symmetry": "Eg", "area_percent_of_strongest": 22, "kinetic_energy_and_motion": "O 100%"}, {"frequency_cm-1": 773, "symmetry": "A1g", "area_percent_of_strongest": 100, "kinetic_energy_and_motion": "O 100%; stretches Cu–O and Al–O"}], "optical_modes_by_where_symmetry_allows_them": {"Raman": "A1g + Eg", "infrared": "2A2u + 2Eu"}, "mean_electronic_permittivity": 5.25}, "measured": ["The measured highest Raman-active phonon that isn't an LO mode is 767 cm⁻¹, by Raman scattering (quoted by Salke et al., Vibrational Spectroscopy, 2015).", "A measured frequency includes anharmonicity, which a harmonic one leaves out, and a mode that the measurement doesn't see can lie higher.", "Measured: electronic permittivity 5.1 (single crystal, in the basal plane, fit to refractive-index dispersion from interference fringes)."], "structure": {"cell": {"a": 2.845, "c": 16.943}, "sites": [["Cu", "3a", 0, 0, 0], ["Al", "3b", 0, 0, 0.5], ["O", "6c", 0, 0, 0.1098]], "relaxed_in": "r²SCAN", "starting_structure": "a calculated one from the Materials Project"}, "ground_state": {"method": "r²SCAN", "program": "dft", "energy_above_hull_meV_per_atom": 0, "magnetic_order": "none"}, "notes_on_the_results": {"notes": ["This crystal's measured lines, matched by symmetry and order, are from Aziziha et al. (arXiv:2008.04408).", "With a least direct gap of only 2.86 eV in r²SCAN, the Raman strengths are rough, and in our test a gap of 1.2 eV gave ZnO the wrong strongest line. They grow fast as a gap narrows, so any error in the gap shows in them, and a laser of 2.33 eV that is near the real gap, or above it, gives other strengths, by resonance.", "A separate calculation of its harmonic spectrum, by frozen waves, found no imaginary mode at its own wavevectors."]}, "run_times": {"this_property": ["r²SCAN DFPT Γ-point phonons, permittivity and Born charges with their ground state (4 atoms, 400 k-points, 400-point k-mesh for the field's response in a reduced basis): 1.9 min on 4 vCPUs (AMD EPYC).", "r²SCAN DFPT Raman tensors and χ⁽²⁾ with their ground state (4 atoms, 8×8×8 k-mesh, 14×14×14 k-mesh for the field's response in a reduced basis): 14 min on 16 vCPUs (AMD EPYC).", "Together these used 3.9 vCPU-hours."]}}